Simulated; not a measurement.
{"formula": "Dy3Se4", "space_group": "I-43d", "property": "band gap", "method": {"name": "HSE06, without phonons or spin–orbit coupling", "program": "our DFT code", "known_error": "In our tests HSE06 closed several narrow gaps, of up to 0.3 eV, and an optical one of 0.75 eV. A zero can also be false where the real crystal has a lower symmetry."}, "notes": ["The calculation keeps the crystal's symmetry, so it could miss a gap that needs orbitals or charges to order, or atoms to pair.", "The remaining notes are on the crystal's structure and ground state.", "A real form can lie above another if it is made at high pressure or temperature. DFT can also misrank two forms, as r²SCAN puts rutile above anatase, and hcp Co above bcc.", "Dy is calculated as trivalent, with its 4f electrons held in the core, so their moment and levels are left out. Its PAW file is pslibrary's, regenerated with an added f projector that was set by agreement with VASP."], "values": {"band_gap_eV": 0.0}, "structure": {"cell": {"a": 8.655}, "sites": [["Dy", "12a", 0.375, 0, 0.25], ["Se", "16c", 0.0705, 0.0705, 0.0705]], "relaxed_in": "r²SCAN", "starting_structure": "a calculated one from the Materials Project"}, "ground_state": {"method": "r²SCAN", "program": "our DFT code", "energy_above_hull_meV_per_atom": 124, "band_gap_eV": 0.0, "magnetic_order_without_4f_moments": "none"}, "notes_on_the_results": {"notes": ["The remaining notes are on the crystal's structure and ground state.", "The crystal lies 124 meV per atom above another structure of this formula, one built by analogy with a form of Dy₃Se₂S₂, in space group C2/m."]}, "run_times": {"this_property": ["Our DFT code, HSE06 single point with band energies (14 atoms, 4×4×4 k-mesh, bands at 1 k-point): 2.1 min on 16 vCPUs (AMD EPYC)."]}}